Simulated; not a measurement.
{"formula": "V2CuAl", "space_group": "I4/mmm", "property": "Bader charges", "method": {"name": "r²SCAN, with Bader's analysis of the density", "program": "our DFT code", "known_error": "In our tests on over 100 crystals, our DFT code's and VASP's mean charges of an element differed by 0.01 e in the median, and by about 0.3 e at most, in perchlorates, where our DFT code's match a calculation with all the electrons."}, "notes": ["A Bader charge is not an oxidation state: in a salt it's usually smaller, and in an alloy it also counts how the atoms share the space.", "Our own script averages the atoms' charges, and gives any maximum of the density on a bond between two like atoms of a non-metal or metalloid to those atoms.", "Electrons between the atoms, as in an electride, count as an atom's unless the density has a maximum there.", "The remaining notes are on the crystal's structure and ground state.", "r²SCAN can give a metal moments that are too large, or that the real one lacks, and can choose the wrong order."], "values": {"mean_charges_e": {"V": 0.47, "Cu": -1.44, "Al": 0.49}, "mean_basin_volumes_Å3": {"V": 12.2, "Cu": 17.5, "Al": 11.8}}, "structure": {"cell": {"a": 3.599, "c": 8.298}, "sites": [["V", "4d", 0, 0.5, 0.25], ["Cu", "2a", 0, 0, 0], ["Al", "2b", 0, 0, 0.5]], "relaxed_in": "r²SCAN", "starting_structure": "a calculated one from the Alexandria database"}, "ground_state": {"method": "r²SCAN", "program": "our DFT code", "energy_above_hull_meV_per_atom": 13, "magnetic_order": "antiferromagnetic"}, "run_times": {"this_property": ["Our DFT code, r²SCAN single point with Bader charges (4 atoms, 4,000 k-points, spin-polarised): 3.5 min on 4 vCPUs (Intel Xeon)."]}}